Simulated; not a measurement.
{"formula": "Mn5Ge3", "space_group": "P6_3/mcm", "property": "phonon spectrum", "method": {"name": "harmonic phonons by finite displacements in r²SCAN", "program": "The DFT code for the forces and phonopy 4.13 for the interpolation, with our own scripts for the force constants and sums", "known_error": "In our tests on crystals that r²SCAN makes magnetic metals, the highest optical frequency at Γ, without any longitudinal shift, was typically 4% from the measured one and at worst 19% (12 crystals), but it gave a stable ferromagnet (hcp Co) a large imaginary mode in two programs."}, "notes": ["The force constants are from frozen waves at 6 distinct wavevectors, on a superlattice that is at least 14 Å across.", "The electrons are smeared by 0.15 eV, which weakens any anomaly that comes from the Fermi surface.", "The sums over the modes are given whether or not the crystal survives to each temperature, and leave out anharmonicity, thermal expansion, the electrons' part and the spins' part.", "The k-points can move a metal's low modes far: in our tests a denser mesh raised one by half in one metal, and made a large imaginary one real in another.", "An instability that the Fermi surface causes between the calculated wavevectors could be missed, as could a weak one to a uniform strain.", "The Debye temperature is that of a Debye spectrum with the same mean frequency, and can lie far from the usual one, which rests on the sound waves.", "The dispersion's lines are in the reciprocal axes of the conventional cell, and run from Γ up to the wave that doubles the primitive cell. A point with * is interpolated, which is least sure for the lowest branches, and can make a real mode imaginary.", "The remaining notes are on the crystal's structure and ground state.", "r²SCAN can give a metal moments that are too large, or that the real one lacks, and can choose the wrong order.", "r²SCAN's large moments on Mn made several metals' volumes over 5% too large in our tests."], "values": {"has_imaginary_modes": false, "highest_frequency_cm-1": 347, "optical_frequencies_at_gamma_cm-1": [73, 73, 99, 99, 122, 122, 124, 124, 127, 141, 142, 142, 143, 151, 151, 155, 155, 162, 168, 172, 172, 178, 178, 187, 188, 194, 194, 201, 201, 225, 229, 245, 245, 249, 249, 260, 260, 268, 275, 278, 278, 280, 280, 335, 347], "frequencies_at_zone_boundary_cm-1": {"M": [57, 63, 78, 79, 91, 96, 98, 106, 111, 112, 113, 124, 128, 138, 143, 146, 156, 157, 159, 164, 164, 168, 169, 178, 182, 184, 187, 188, 198, 201, 204, 211, 213, 223, 232, 239, 242, 244, 245, 252, 270, 278, 280, 286, 292, 293, 340, 343], "A": [88, 88, 88, 88, 120, 120, 120, 120, 120, 120, 132, 132, 132, 132, 133, 133, 145, 145, 151, 151, 158, 158, 158, 158, 170, 170, 170, 170, 223, 223, 223, 223, 228, 228, 253, 253, 263, 263, 263, 263, 277, 277, 278, 278, 278, 278, 294, 294], "L": [97, 97, 101, 101, 110, 110, 115, 115, 122, 122, 126, 126, 128, 128, 140, 140, 142, 142, 148, 148, 163, 163, 170, 170, 174, 174, 191, 191, 208, 208, 214, 214, 229, 229, 239, 239, 250, 250, 268, 268, 273, 273, 286, 286, 289, 289, 290, 290]}, "dispersion_cm-1": {"(ζ, 0, 0)": {"ζ = 0": [0, 0, 0, 73, 73, 99, 99, 122, 122, 124, 124, 127, 141, 142, 142, 143, 151, 151, 155, 155, 162, 168, 172, 172, 178, 178, 187, 188, 194, 194, 201, 201, 225, 229, 245, 245, 249, 249, 260, 260, 268, 275, 278, 278, 280, 280, 335, 347], "ζ = 1/4*": [35, 38, 70, 76, 83, 92, 98, 105, 120, 120, 122, 129, 129, 134, 139, 145, 153, 156, 158, 159, 165, 173, 174, 174, 176, 177, 177, 187, 201, 206, 211, 215, 218, 222, 228, 235, 243, 245, 256, 260, 272, 274, 276, 284, 287, 288, 337, 346], "ζ = 1/2": [57, 63, 78, 79, 91, 96, 98, 106, 111, 112, 113, 124, 128, 138, 143, 146, 156, 157, 159, 164, 164, 168, 169, 178, 182, 184, 187, 188, 198, 201, 204, 211, 213, 223, 232, 239, 242, 244, 245, 252, 270, 278, 280, 286, 292, 293, 340, 343]}, "(ζ, ζ, 0)": {"ζ = 0": [0, 0, 0, 73, 73, 99, 99, 122, 122, 124, 124, 127, 141, 142, 142, 143, 151, 151, 155, 155, 162, 168, 172, 172, 178, 178, 187, 188, 194, 194, 201, 201, 225, 229, 245, 245, 249, 249, 260, 260, 268, 275, 278, 278, 280, 280, 335, 347], "ζ = 1/3*": [69, 69, 75, 79, 82, 82, 98, 104, 104, 113, 113, 143, 143, 149, 151, 152, 152, 155, 155, 159, 161, 164, 164, 178, 182, 182, 184, 184, 185, 199, 212, 216, 216, 219, 231, 231, 241, 247, 253, 253, 270, 279, 279, 286, 286, 298, 342, 342], "ζ = 1/2": [57, 63, 78, 79, 91, 96, 98, 106, 111, 112, 113, 124, 128, 138, 143, 146, 156, 157, 159, 164, 164, 168, 169, 178, 182, 184, 187, 188, 198, 201, 204, 211, 213, 223, 232, 239, 242, 244, 245, 252, 270, 278, 280, 286, 292, 293, 340, 343]}, "(0, 0, ζ)": {"ζ = 0": [0, 0, 0, 73, 73, 99, 99, 122, 122, 124, 124, 127, 141, 142, 142, 143, 151, 151, 155, 155, 162, 168, 172, 172, 178, 178, 187, 188, 194, 194, 201, 201, 225, 229, 245, 245, 249, 249, 260, 260, 268, 275, 278, 278, 280, 280, 335, 347], "ζ = 1/4": [45, 45, 86, 89, 89, 113, 113, 115, 115, 121, 127, 131, 135, 135, 139, 146, 151, 151, 156, 156, 158, 159, 159, 173, 173, 176, 181, 181, 200, 211, 211, 214, 228, 229, 237, 237, 255, 255, 263, 263, 266, 278, 278, 279, 280, 280, 317, 325], "ζ = 1/2": [88, 88, 88, 88, 120, 120, 120, 120, 120, 120, 132, 132, 132, 132, 133, 133, 145, 145, 151, 151, 158, 158, 158, 158, 170, 170, 170, 170, 223, 223, 223, 223, 228, 228, 253, 253, 263, 263, 263, 263, 277, 277, 278, 278, 278, 278, 294, 294]}}, "density_of_states": {"bin_width_cm-1": 20, "percent_of_modes": [0, 0, 1, 2, 6, 11, 10, 12, 11, 7, 7, 9, 7, 7, 8, 1, 2, 0]}, "mean_frequency_cm-1": 185, "mean_frequency_by_element_cm-1": {"Mn": 187, "Ge": 182}, "debye_temperature_of_the_mean_frequency_K": 354, "widest_gap_cm-1": 0, "zero_point_energy_meV_per_atom": 34.4, "vibrational_free_energy_meV_per_atom": {"50 K": 34, "100 K": 31, "200 K": 15, "298 K": -12, "600 K": -137, "1000 K": -361}, "vibrational_entropy_J_per_K_mol_atoms": {"50 K": 2.2, "100 K": 9.0, "200 K": 21.7, "298 K": 30.6, "600 K": 47.4, "1000 K": 60.0}, "isochoric_heat_capacity_J_per_K_mol_atoms": {"50 K": 5.5, "100 K": 14.5, "200 K": 21.3, "298 K": 23.2, "600 K": 24.5, "1000 K": 24.8}, "isochoric_specific_heat_at_298_K_J_per_g_K": 0.377, "mean_on_site_force_constant_N_per_m": {"Mn": 128, "Ge": 161}, "rms_displacement_along_one_axis_at_298_K_Å": {"Mn": 0.082, "Ge": 0.074}, "rms_displacement_along_one_axis_at_0_K_Å": {"Mn": 0.044, "Ge": 0.039}, "rms_displacement_by_axis_at_298_K_Å": {"Mn": {"c": 0.085, "perpendicular to c": 0.08}, "Ge": {"c": 0.084, "perpendicular to c": 0.069}}}, "structure": {"cell": {"a": 7.19, "c": 5.002}, "sites": [["Mn", "4d", "1/3", "2/3", 0], ["Mn", "6g", 0.2413, 0, 0.25], ["Ge", "6g", 0.6052, 0, 0.25]], "relaxed_in": "r²SCAN", "starting_structure": "a calculated one from the Materials Project"}, "ground_state": {"method": "r²SCAN", "program": "dft", "energy_above_hull_meV_per_atom": 0, "magnetic_order": "ferromagnetic"}, "notes_on_the_results": {"notes": ["The zone's boundary is listed only where a wave doubles the cell. The softest mode there has 54% of its kinetic energy on Mn and 46% on Ge, and moves the atoms mostly along c.", "The spectrum has no gap wider than 6 cm⁻¹.", "The forces are those of its calculated ferromagnetic order at 0 K."]}, "run_times": {"this_property": ["r²SCAN single point, 25 runs (spin-polarised): from 28 s (16 atoms, 576 k-points) to 7.9 min (32 atoms, 288 k-points) on 16 vCPUs (AMD EPYC), summing to 2.2 h.", "r²SCAN single point, 10 runs (64 atoms, 144 k-points, spin-polarised): 7.8 to 9.2 min each on 32 vCPUs (AMD EPYC), summing to 85 min.", "phonopy, phonon spectrum and thermal properties from given force constants (16 atoms): 2 s on 4 vCPUs (AMD EPYC).", "phonopy, phonon density of states from given force constants (16 atoms): 2 s on 4 vCPUs (AMD EPYC).", "phonopy, phonon dispersion from given force constants (16 atoms): 2 s on 4 vCPUs (AMD EPYC).", "Together these used 81 vCPU-hours."]}}